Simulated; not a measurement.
{"formula": "NaTlBr4", "space_group": "Cmcm", "property": "refractive index and optical absorption", "method": {"name": "r²SCAN+rVV10 by independent particles, moved to HSE06's gap, without excitons, local fields, phonons or spin–orbit coupling", "program": "dft", "known_error": "In our tests on 54 crystals with direct gaps over 1.2 eV, it missed the refractive index measured below the gap by 3% on average, while Abbe numbers were about a quarter too high, and absorption near the edge was often only half the measured."}, "notes": ["If p, d or f levels of Tl form a band edge, spin–orbit coupling mixes them, which can brighten a weak or forbidden transition, though not one that parity forbids, and can shrink the spread between polarisations.", "The onsets share the error of HSE06's gap. In our tests on 150 semiconductors to which it gave 1 to 4 eV, HSE06 missed the measured gap by 0.3 eV on average, and was up to about 1 eV too narrow in ionic ones.", "The remaining notes are on the crystal's structure and ground state.", "The gap of a halide in r²SCAN+rVV10 is typically 25 to 35% too narrow, by our tests."], "caution": "Some of these results are doubtful; see the notes after them.", "values": {"refractive_index_at_long_wavelengths": 1.96, "electronic_permittivity": 3.83, "refractive_index_at_589_nm": 2.08, "refractive_index_at_589_nm_by_polarisation": {"along a": 2.02, "along b": 2.07, "along c": 2.14}, "birefringence_at_long_wavelengths": 0.11, "birefringence_at_589_nm": 0.126, "abbe_number": null, "onset_of_direct_absorption_at_1_per_μm_eV": 2.73, "onset_above_band_gap_eV": 0.08, "onset_of_direct_absorption_at_10_per_μm_eV": 3.22, "direct_absorption_at_589_nm_per_μm": 0, "efficiency_of_an_ideal_solar_cell_0.5_μm_thick_by_direct_absorption_percent": 8.2}, "structure": {"cell": {"a": 7.995, "b": 11.542, "c": 8.49}, "sites": [["Na", "4a", 0, 0, 0], ["Tl", "4c", 0, 0.358, 0.25], ["Br", "8f", 0, 0.2517, 0.5153], ["Br", "8g", 0.249, 0.0068, 0.25]], "relaxed_in": "r²SCAN+rVV10", "starting_structure": "a calculated one from the Alexandria database"}, "ground_state": {"method": "r²SCAN+rVV10", "program": "dft", "energy_above_hull_meV_per_atom": 25, "magnetic_order": "none"}, "notes_on_the_results": {"notes": ["Every transition is moved up by 0.76 eV, which makes the least direct gap 2.65 eV, as in HSE06. That is also its band gap.", "The transition across r²SCAN+rVV10's least direct gap, at Γ, is weak: its Kane energy 2|p|²/m is 0.66 eV, as a mean over polarisations (2.0 along a, 0.00 along b and 0.00 along c). The first transition at that point whose mean Kane energy is 1 eV or more lies 0.17 eV higher.", "Some polarisation reaches 1 per μm at 2.66 eV, and at 2.94 eV all of them do, a spread of 0.29 eV. By axis, it is first reached at 2.66 eV along a, 2.81 eV along b and 2.94 eV along c.", "Up to 10 eV, the mean ε₂, smoothed by 0.1 eV, has peaks of 3.1 at 3.6 eV, 3.8 at 5.2 eV and 4.4 at 8.8 eV.", "The mean index rises by 0.1398 from 656 to 486 nm, for an Abbe number of 7.7, which doesn't count, since the crystal absorbs at or near those wavelengths.", "Sunlight (AM1.5G) offers 4.5 mA/cm² above the band gap of 2.65 eV, of which a film 500 nm thick on a mirror, with no reflection at its front, absorbs 3.8. With only the radiative loss of a perfect absorber with that gap, a film's efficiency would be 8.2%.", "Spin–orbit coupling, which is left out, narrows the least direct gap by 0.11 eV, and may move the onsets by as much.", "The remaining notes are on the crystal's structure and ground state.", "The crystal's relaxation began in space group C222_1 with 12 atoms in the primitive cell, and ended within 0.03 Å of the higher symmetry of space group Cmcm.", "Another structure of this formula, one built by analogy with a form of NaInBr₄, in space group P2_12_12_1, lies 10 meV per atom below the crystal."]}, "run_times": {"this_property": ["HSE06 single point with band energies (12 atoms, 36 k-points, bands at 3 k-points): 39 s on 16 vCPUs (Intel Xeon).", "r²SCAN+rVV10 single point with independent-particle optics (12 atoms, 48 k-points, 118 bands, k·p interpolation between the k-points): 79 s on 4 vCPUs (Intel Xeon).", "r²SCAN+rVV10 single point with independent-particle optics (12 atoms, 48 k-points, 1 k-point for the optics, 24 empty bands): 35 s on 4 vCPUs (Intel Xeon).", "Together these used 18 vCPU-minutes."]}}